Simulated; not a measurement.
{"formula": "Cs2SrMgF6", "space_group": "P4/mmm", "property": "orbital make-up of the electronic states", "method": {"name": "r²SCAN, with Löwdin's projections of the states", "program": "our DFT code", "known_error": "In our tests on 61 crystals, our DFT code and VASP agreed within 0.05 eV on a centre and 1 point on a share nine times in ten, but another choice of orbitals often changes a share by 10 to 60% of itself, and typically moves a centre by 0.1 eV, or by 0.3 for an early metal's d and 0.7 for a metal's p."}, "notes": ["Our DFT code projects the states on free atoms' orbitals, made orthogonal by Löwdin's method, and our own script averages over energy, so counts and shares are approximate.", "A shell's centre is the mean energy of the middle 80% of its filled states, over all its element's atoms, and its marks are the means around their 10% and 90% points. Its count includes its share of the bonds, so a formally empty shell has one too.", "What a shell has below the lowest energy that is counted, as in the 2s bands of N, O and F, is left out, so its count can be short.", "Energies are from the valence-band top, and states are counted down to −12 eV, or −17 for Cs 5p. A shell may have gaps between its marks, so its centre is a mean and needn't be a level. Weight in a distant band can pull a mark far out, and the centre too.", "The shares of the highest filled and the lowest empty state are means over any states that are degenerate with them. Those within 0.3 eV can differ, since a flatter band nearby can outweigh that state.", "The empty d shell of Sr is projected on for the shares, and not for the counts.", "The empty d shell of Cs isn't projected on, so the other atoms' shares take in part of that weight.", "The d shell of Sr is wide enough to take in part of the neighbours' states, so its weight in the filled states can be too high.", "These states are calculated without spin–orbit coupling, which would split Cs 5p.", "The remaining notes are on the crystal's structure and ground state.", "The gap of a halide in r²SCAN is typically 25 to 35% too narrow, by our tests."], "caution": "Some of these results are doubtful; see the notes after them.", "structure": {"cell": {"a": 4.571, "c": 8.759}, "sites": [["Cs", "2g", 0, 0, 0.2659], ["Sr", "1c", 0.5, 0.5, 0], ["Mg", "1d", 0.5, 0.5, 0.5], ["F", "2e", 0, 0.5, 0.5], ["F", "2f", 0, 0.5, 0], ["F", "2h", 0.5, 0.5, 0.2817]], "relaxed_in": "r²SCAN", "starting_structure": "a calculated one from the Alexandria database"}, "values": {"filled_shells": {"Cs 5p": {"electrons_per_atom": 5.9, "centre_eV": -4.47, "lower_mark_eV": -4.7, "upper_mark_eV": -3.4}, "F 2p": {"electrons_per_atom": 5.8, "centre_eV": -0.83, "lower_mark_eV": -1.8, "upper_mark_eV": -0.1}}, "shares_within_0.3_eV_of_the_valence_band_top_percent": {"F 2p": 95, "the rest": 4}, "shares_within_0.3_eV_of_the_conduction_band_bottom_percent": {"Sr 4d": 1, "F 2p": 1, "the rest": 97}, "shares_of_the_highest_filled_state_percent": {"F 2p": 96, "the rest": 4}, "shares_of_the_lowest_empty_state_percent": {"Sr 4d": 1, "the rest": 99}}, "ground_state": {"method": "r²SCAN", "program": "our DFT code", "energy_above_hull_meV_per_atom": 76, "magnetic_order": "none"}, "notes_on_the_results": {"notes": ["The highest energy at which Cs 5p holds most of the states is −4.03 eV, and the next band begins 1.35 eV above that.", "The rest of the states lies in shells that aren't named, such as most elements' outer s, or in no orbital, as between the atoms. At the conduction-band bottom it is so large that the named shells are a poor description. Most metals' empty p shells aren't projected on, so their neighbours' counts and shares take in part of that weight."]}, "run_times": {"this_property": ["Our DFT code, r²SCAN single point with density of states, 2 runs (10 atoms, 108 k-points, 1,008-point k-mesh for the density of states): 5 to 6 s each on 16 vCPUs (AMD EPYC).", "Of these, the runs added for the analysis of the shells (methods run: r²SCAN) used 96 vCPU-seconds.", "Of these, the runs added for the analysis of the band edges (methods run: r²SCAN) used 80 vCPU-seconds.", "A calculation may also rest on runs that weren't added for it."]}}